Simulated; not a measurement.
{"material": "amorphous SiO₂/largely crystalline HfO₂ with an oxide layer of 75% Sm and 25% Rb", "family": "dipole layers between amorphous silica and largely crystalline hafnia", "design": {"dopant": "Rb", "codopant": "Sm", "share": 75}, "added_cations_1e14_per_cm2": {"Rb": 1.81, "Sm": 5.44}, "method": "Learned potentials made this structure. NEP89 quenched the two films, and PET-MAD relaxed them, and then, with every mass set to 25 u, melted the middle of the stack at 5000 K, held it at 3200 K for 4.5 ps, cooled it to 1400 K in 9 ps and then to 100 K, and relaxed it. r²SCAN in our DFT code at 500 eV (PAW, Γ point, dipole correction) then relaxed it for up to 12 steps, towards 0.12 eV/Å. Atoms tagged 0 stayed where the potentials put them, and those tagged 2 moved as one body. The undoped stacks' and crystalline oxides' values were calculated beforehand in our DFT code, with the same PAW files. A threshold shift is the vacuum step of a blank, which is the same stack with a layer of HfO₂, less this stack's. The learned potential is poor for open 4f shells, so it melted Y in place of Sm, and only the DFT relaxation tells the two apart. There Sm is trivalent, with its 4f electrons held in the core, so their levels are left out of the gap.", "check_against_measurements": "This method missed its check: for six elements, differences between mean shifts were 0.32 V off, where 0.25 was allowed and predicting no change gives 0.44. That supports a large change's direction, and not its size. The other quantities are unchecked. No measured shift was compared for Rb. No measured shift was compared for Sm.", "limits": "There is no silicon channel, gate metal or fixed charge, and the layer was put at the interface by hand. The potentials have no explicit long-range electrostatics. PET-MAD's energies favour large dipoles more than r²SCAN's do, so it probably exaggerates differences between layers. The slab's free faces can set its gap. The melt's height is fixed by an assumed volume for each oxide, which the added thickness mostly repeats.", "note": "This is one small glass. Its step scatters from glass to glass by 0.6 to 1.2 V, depending on the layer, so only the mean of many is a prediction. A state's shares are as our DFT code divides it among the atoms, and another division would give other shares.", "caution": "Some of these results are doubtful; see the notes after them.", "zero_of_the_shifts": "The blank only adds HfO₂ to HfO₂, which should shift nothing, yet its vacuum step lies 0.26 ± 0.05 V from that of the stack with no layer, for an unknown cause. So the zero of these shifts is unsure by about that much, and those from the blank were mostly more negative than the measured ones.", "threshold_shift_of_all_cells_V": {"mean": -0.799, "standard_error": 0.088, "cells": 126, "mean_from_the_stack_with_no_layer": -0.53}, "r2SCAN": {"vacuum_step_hafnia_less_silica_eV": -0.223, "slab_gap_eV": 4.253, "highest_filled_state_shares": {"Si": 0.0, "O": 0.95, "Hf": 0.04, "Sm": 0.0, "Rb": 0.0}, "lowest_empty_state_shares": {"Si": 0.17, "O": 0.66, "Hf": 0.08, "Sm": 0.04, "Rb": 0.04}, "threshold_shift_V": -1.256, "largest_force_left_eV_per_angstrom": 0.386, "dopants": {"Rb": {"effective_coordination_number": 6.39, "oxygen_bond_angstrom": 2.935, "share_of_its_oxygens_on_Si": 0.86, "share_of_its_oxygens_on_Hf": 0.29}, "Sm": {"effective_coordination_number": 6.04, "oxygen_bond_angstrom": 2.373, "share_of_its_oxygens_on_Si": 0.26, "share_of_its_oxygens_on_Hf": 0.78}}, "Si_O_Si_bridges": 43, "oxygens_on_one_Si": 10, "O_O_bonds": 0}, "structure_from_the_learned_potentials": {"cell_angstrom": [10.5, 10.5, 29.0], "elements": "Si O Si O O O O O O Si O O Si O O O Si O O O Si O O O Si O O O O O Si O Si Si Si Si Si Si O O O O O Si Si O O O Si O O Si O Si Si O O Si O Si O O O O Si O O O O O Si O O Hf O O O O O O O O Hf Hf O Hf O O Hf O O O O O O O O O Hf Hf Hf Hf Hf Hf Hf O Hf O O O O O Hf Hf Hf Hf O O O Hf O O O Hf O O O Hf O O O O O Hf Hf O O O O Hf O Hf O O O Sm O O Sm Sm Sm O O Rb Rb O Sm Sm O O O O", "tags": "001010011000010001111111000001010000111000110110110101100110010001101110211221221112112121212112221212111221111211212211222211222212122112121221111111111111111111", "positions_angstrom": [[4.132, 8.754, 5.751], [2.688, 8.373, 5.049], [8.54, 7.607, 11.216], [7.721, 10.191, 6.112], [7.384, 7.336, 12.289], [3.812, 10.216, 6.359], [1.936, 1.716, 5.87], [4.619, 1.804, 9.985], [0.45, 0.03, 12.239], [5.612, 3.394, 6.463], [0.353, 2.418, 7.959], [10.269, 0.332, 6.466], [8.254, 7.881, 8.287], [9.56, 2.812, 10.131], [8.756, 3.938, 7.722], [3.432, 5.638, 8.169], [9.342, 2.672, 8.553], [2.334, 2.943, 10.523], [10.022, 3.378, 15.21], [7.12, 2.269, 10.133], [1.86, 9.828, 11.845], [8.458, 5.881, 14.241], [8.576, 1.096, 11.961], [1.136, 6.4, 9.536], [0.407, 1.832, 6.421], [3.043, 1.366, 8.139], [9.001, 9.326, 8.27], [4.945, 4.82, 6.04], [0.233, 7.231, 5.371], [9.833, 6.643, 11.528], [9.237, 6.753, 5.809], [3.442, 7.697, 9.774], [8.638, 3.799, 6.095], [2.546, 6.866, 8.794], [3.883, 5.871, 6.614], [1.753, 7.31, 5.897], [0.926, 6.753, 11.076], [8.346, 2.499, 11.194], [2.506, 0.242, 10.584], [9.83, 2.774, 5.594], [2.514, 5.866, 5.719], [5.71, 3.415, 8.067], [1.447, 8.23, 11.542], [2.243, 3.882, 11.892], [7.04, 8.724, 5.893], [5.565, 4.069, 10.873], [2.854, 9.793, 13.117], [8.46, 1.379, 8.075], [5.731, 2.967, 9.684], [9.006, 9.139, 11.137], [4.424, 7.41, 6.639], [7.081, 6.441, 13.623], [5.634, 8.903, 5.089], [5.322, 3.992, 12.53], [9.365, 10.242, 12.276], [9.16, 6.843, 7.432], [8.917, 5.226, 5.382], [3.006, 1.608, 9.794], [7.91, 7.324, 9.745], [3.354, 1.25, 6.571], [6.888, 8.104, 7.415], [1.515, 5.411, 11.84], [7.098, 3.296, 5.798], [4.581, 2.198, 6.059], [8.854, 0.055, 7.225], [3.69, 4.197, 12.521], [5.989, 5.356, 13.123], [1.863, 7.658, 7.516], [4.019, 8.417, 15.947], [8.319, 3.689, 12.234], [8.642, 9.862, 15.193], [8.114, 7.74, 5.146], [9.172, 1.602, 23.896], [0.785, 3.314, 19.433], [6.114, 10.084, 18.549], [6.363, 1.599, 23.947], [9.173, 5.104, 23.894], [10.495, 8.99, 19.379], [1.433, 3.35, 22.135], [3.928, 8.6, 23.897], [8.434, 6.451, 18.185], [8.037, 5.328, 20.348], [4.27, 4.308, 18.302], [10.467, 10.349, 23.523], [0.417, 1.515, 20.24], [5.03, 6.375, 16.072], [3.923, 1.607, 23.892], [5.664, 5.206, 19.384], [7.8, 1.601, 22.424], [3.596, 0.612, 19.342], [3.964, 6.85, 21.938], [7.717, 1.441, 20.256], [9.179, 8.602, 23.897], [8.797, 9.536, 13.611], [5.672, 2.828, 13.57], [3.92, 5.104, 23.898], [6.362, 5.1, 23.948], [3.958, 3.357, 21.938], [6.902, 6.85, 19.374], [5.217, 6.851, 23.523], [9.517, 0.206, 19.918], [2.552, 5.102, 22.422], [9.536, 2.176, 16.731], [2.079, 6.866, 16.1], [5.71, 9.41, 16.76], [6.683, 3.351, 22.134], [10.47, 6.851, 23.519], [0.548, 7.201, 17.528], [1.098, 2.518, 17.391], [5.47, 2.485, 18.833], [3.73, 3.1, 16.626], [9.209, 3.35, 21.94], [0.196, 9.294, 17.313], [2.77, 10.018, 15.182], [7.8, 5.101, 22.423], [5.447, 0.783, 19.859], [9.212, 10.349, 21.939], [1.113, 5.101, 23.945], [7.097, 10.229, 15.564], [2.907, 1.484, 17.665], [1.113, 1.6, 23.951], [6.369, 8.602, 23.949], [6.686, 10.35, 22.131], [5.212, 3.351, 23.521], [5.953, 7.529, 17.61], [5.742, 4.634, 16.648], [6.688, 6.852, 22.137], [5.22, 10.349, 23.522], [1.436, 10.351, 22.135], [3.963, 10.348, 21.94], [1.93, 10.243, 17.256], [9.213, 6.852, 21.937], [7.601, 2.539, 16.883], [2.555, 8.602, 22.423], [2.549, 1.601, 22.424], [4.466, 0.502, 16.371], [3.454, 5.939, 14.92], [1.439, 6.853, 22.129], [2.277, 1.384, 15.204], [10.463, 3.35, 23.523], [7.799, 8.408, 20.305], [7.805, 8.601, 22.424], [1.12, 8.599, 23.946], [9.497, 0.406, 17.958], [1.324, 8.622, 15.422], [7.46, 3.504, 19.159], [9.748, 0.48, 15.521], [0.752, 5.656, 15.254], [9.33, 6.357, 16.259], [1.856, 3.449, 15.276], [5.753, 2.497, 15.758], [9.53, 3.477, 18.445], [0.936, 5.148, 20.114], [4.089, 7.277, 12.407], [5.211, 9.522, 9.298], [9.072, 8.556, 16.098], [10.042, 6.735, 19.804], [9.94, 4.506, 13.333], [3.395, 5.967, 17.504], [2.801, 3.193, 19.113], [6.345, 7.282, 14.783], [1.315, 3.255, 13.045]]}, "structure_after_r2SCAN": {"cell_angstrom": [10.5, 10.5, 29.0], "elements": "Si O Si O O O O O O Si O O Si O O O Si O O O Si O O O Si O O O O O Si O Si Si Si Si Si Si O O O O O Si Si O O O Si O O Si O Si Si O O Si O Si O O O O Si O O O O O Si O O Hf O O O O O O O O Hf Hf O Hf O O Hf O O O O O O O O O Hf Hf Hf Hf Hf Hf Hf O Hf O O O O O Hf Hf Hf Hf O O O Hf O O O Hf O O O Hf O O O O O Hf Hf O O O O Hf O Hf O O O Sm O O Sm Sm Sm O O Rb Rb O Sm Sm O O O O", "tags": "001010011000010001111111000001010000111000110110110101100110010001101110211221221112112121212112221212111221111211212211222211222212122112121221111111111111111111", "positions_angstrom": [[4.132, 8.754, 5.751], [2.688, 8.373, 5.049], [8.486, 7.65, 11.187], [7.721, 10.191, 6.112], [7.322, 7.369, 12.245], [3.812, 10.216, 6.359], [1.936, 1.716, 5.87], [4.593, 1.818, 9.993], [0.354, 0.112, 12.084], [5.612, 3.394, 6.463], [0.353, 2.418, 7.959], [10.269, 0.332, 6.466], [8.254, 7.881, 8.287], [9.528, 2.857, 10.128], [8.756, 3.938, 7.722], [3.432, 5.638, 8.169], [9.342, 2.672, 8.553], [2.325, 3.034, 10.392], [10.005, 3.758, 15.141], [7.08, 2.299, 10.059], [1.769, 9.916, 11.738], [8.282, 5.916, 14.248], [8.466, 1.128, 11.873], [1.099, 6.431, 9.48], [0.407, 1.832, 6.421], [3.043, 1.366, 8.139], [9.001, 9.326, 8.27], [4.945, 4.82, 6.04], [0.233, 7.231, 5.371], [9.814, 6.716, 11.491], [9.237, 6.753, 5.809], [3.43, 7.691, 9.787], [8.638, 3.799, 6.095], [2.546, 6.866, 8.794], [3.883, 5.871, 6.614], [1.753, 7.31, 5.897], [0.907, 6.831, 11.01], [8.267, 2.548, 11.146], [2.433, 0.3, 10.491], [9.83, 2.774, 5.594], [2.514, 5.866, 5.719], [5.71, 3.415, 8.067], [1.388, 8.316, 11.447], [2.197, 3.934, 11.773], [7.04, 8.724, 5.893], [5.493, 4.106, 10.844], [2.777, 9.928, 12.986], [8.46, 1.379, 8.075], [5.687, 2.994, 9.676], [8.926, 9.18, 10.998], [4.424, 7.41, 6.639], [6.953, 6.532, 13.612], [5.634, 8.903, 5.089], [5.266, 4.044, 12.502], [9.28, 10.286, 12.144], [9.16, 6.843, 7.432], [8.917, 5.226, 5.382], [2.986, 1.655, 9.759], [7.889, 7.286, 9.72], [3.354, 1.25, 6.571], [6.888, 8.104, 7.415], [1.543, 5.506, 11.756], [7.098, 3.296, 5.798], [4.581, 2.198, 6.059], [8.854, 0.055, 7.225], [3.612, 4.172, 12.507], [5.863, 5.443, 13.083], [1.863, 7.658, 7.516], [3.775, 8.43, 15.696], [8.152, 3.76, 12.143], [8.473, 10.056, 14.945], [8.114, 7.74, 5.146], [8.97, 2.008, 23.555], [0.741, 3.573, 19.21], [6.288, 10.461, 17.9], [6.161, 2.006, 23.605], [8.971, 5.51, 23.552], [10.261, 9.108, 19.19], [1.231, 3.757, 21.793], [3.726, 9.006, 23.556], [8.315, 6.99, 17.95], [7.932, 5.733, 20.058], [4.171, 4.344, 18.307], [10.265, 10.755, 23.181], [-0.086, 1.842, 19.792], [4.937, 6.353, 16.052], [3.721, 2.013, 23.551], [5.567, 5.477, 19.174], [7.598, 2.007, 22.082], [3.736, 0.512, 18.846], [3.762, 7.256, 21.596], [7.539, 1.696, 19.92], [8.977, 9.009, 23.555], [8.735, 9.508, 13.43], [5.622, 2.874, 13.521], [3.718, 5.51, 23.556], [6.16, 5.506, 23.606], [3.756, 3.764, 21.596], [6.8, 7.225, 19.143], [5.015, 7.257, 23.182], [9.148, 0.32, 19.522], [2.35, 5.508, 22.08], [9.618, 2.28, 16.416], [2.047, 7.038, 15.901], [5.573, 9.459, 16.363], [6.481, 3.757, 21.792], [10.268, 7.257, 23.177], [0.558, 7.215, 17.352], [0.981, 2.741, 17.26], [5.416, 2.669, 18.669], [3.735, 3.155, 16.549], [9.007, 3.756, 21.598], [0.059, 9.255, 17.149], [2.581, 10.155, 15.03], [7.598, 5.508, 22.081], [5.542, 0.82, 19.451], [9.01, 10.756, 21.598], [0.912, 5.508, 23.603], [6.88, 10.391, 15.156], [2.75, 1.546, 17.439], [0.911, 2.006, 23.609], [6.167, 9.009, 23.607], [6.484, 10.756, 21.79], [5.011, 3.758, 23.179], [5.676, 7.729, 17.47], [5.774, 4.69, 16.624], [6.486, 7.258, 21.795], [5.018, 10.756, 23.18], [1.234, 10.758, 21.793], [3.761, 10.754, 21.599], [1.735, 10.331, 17.064], [9.011, 7.259, 21.595], [7.786, 2.828, 16.847], [2.354, 9.008, 22.082], [2.347, 2.008, 22.082], [4.289, 0.507, 16.046], [3.412, 5.857, 14.833], [1.237, 7.259, 21.788], [2.067, 1.535, 15.151], [10.261, 3.756, 23.182], [7.458, 9.036, 19.967], [7.603, 9.008, 22.083], [0.918, 9.006, 23.605], [9.487, 0.502, 17.564], [1.149, 8.736, 15.226], [7.41, 3.83, 18.935], [9.317, 0.942, 14.978], [0.769, 5.888, 14.93], [9.358, 5.925, 16.296], [2.032, 3.765, 15.04], [5.83, 2.422, 15.739], [9.685, 4.442, 18.174], [1.359, 5.389, 19.913], [3.981, 7.37, 12.47], [5.29, 9.506, 9.5], [8.962, 8.866, 15.932], [10.11, 6.774, 19.576], [9.876, 4.698, 13.128], [3.299, 5.964, 17.351], [2.712, 3.064, 19.034], [6.15, 7.422, 14.698], [1.21, 3.295, 12.852]]}, "notes_on_the_results": {"known_limit": "Where our DFT code holds a lanthanide's 4f shell in the core, it uses pslibrary's PAW files with an added f projector. That projector was set by agreement with VASP, so a repeat in VASP isn't wholly independent. "}, "run_times": ["melt and quench of 2 cells with the learned potential PET-MAD, 64 runs (162 atoms): 2,104 to 6,999 s each on 4 vCPUs (AMD EPYC, Intel Xeon).", "r²SCAN relaxation in our DFT code, 127 runs (162 atoms): 196 to 1,359 s each on 16 vCPUs (AMD EPYC, Intel Xeon).", "HSE06 single point in our DFT code, 4 runs (162 atoms): 490 to 1,117 s each on 16 vCPUs (AMD EPYC, Intel Xeon)."]}